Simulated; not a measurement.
{"formula": "HoIr", "space_group": "Pm-3m", "property": "magnetic moments under pressure", "method": {"name": "r²SCAN, from cells of slightly less and more volume with the shape and atoms relaxed, at 0 K", "program": "our DFT code", "known_error": "In our tests of r²SCAN on three strongly magnetic metals, the net moment's fall with pressure was within 12% of the measured one in two of them, but three times too small in YFe₂, and in 29 crystals whose d ln m/d ln V was 1 or more, another meta-GGA found no magnetic order in half, and typically differed by a factor of two in the rest; none of those tests used our PAW files with 4f in the core."}, "notes": ["The values leave out spin–orbit coupling.", "The remaining notes are on the crystal's structure and ground state.", "Ho is calculated as trivalent, with its 4f electrons held in the core, so their moment and levels are left out. Its PAW file is pslibrary's, regenerated with an added f projector that was set by agreement with VASP.", "The ground state's values with spin–orbit coupling are our DFT code's without it, plus the changes that VASP finds in r²SCAN, since our DFT code can't add it with our PAW files that hold 4f electrons in the core."], "caution": "The crystal's structure or ground state is in some doubt; see the notes after the results.", "values": {"log_moment_slope_with_log_volume": null, "hydrostatic_bulk_modulus_GPa": 146}, "structure": {"cell": {"a": 3.387}, "sites": [["Ho", "1a", 0, 0, 0], ["Ir", "1b", 0.5, 0.5, 0.5]], "relaxed_in": "r²SCAN", "starting_structure": "a measured one from the Crystallography Open Database"}, "ground_state": {"method": "r²SCAN", "program": "our DFT code", "energy_above_hull_meV_per_atom": 0, "magnetic_order_without_4f_moments": "antiferromagnetic", "kind_of_order_is_decided_in_this_method": false}, "notes_on_the_results": {"notes": ["With 2% less and more volume (steps of 0.02 in ln V), and the shape and atoms relaxed, in the same magnetic order, the pressure changes by +3.06 and −2.80 GPa, which is a bulk modulus of 146 GPa.", "The remaining notes are on the crystal's structure and ground state.", "The magnetic order is undecided, since the lowest states are too close to rank with confidence. DFT often gives a metal weak moments, outside its 4f shells, that the real one lacks, so this one's may not be real.", "In its magnetic order, a distortion strains the crystal by up to 1.0%, which is averaged out in the structure that is given."]}, "run_times": {"this_property": ["Our DFT code, r²SCAN relaxation in a fixed cell, 7 runs (4 atoms, 2,700 k-points, spin-polarised, 1 step): 12 to 16 s each on 16 vCPUs (AMD EPYC), summing to 1.7 min."]}}